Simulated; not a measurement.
{"formula": "Hg3CdS4", "space_group": "I-42m", "property": "Pockels effect", "method": {"name": "r²SCAN perturbation theory for χ⁽²⁾, the Raman tensors and the Born charges, and r²SCAN+rVV10 finite displacements for the vibrations at Γ, in a clamped cell at 0 K and at low optical frequency", "program": "The DFT code, with our own scripts for combining those by Veithen, Gonze and Ghosez's formula", "known_error": "The error of these figures isn't known, since our tests against measurement counted no such run."}, "notes": ["The values leave out spin–orbit coupling.", "The remaining notes are on the crystal's structure and ground state.", "The ground state's two gaps alone don't show whether spin–orbit coupling has inverted the bands."], "caution": "The crystal's structure or ground state is in some doubt; see the notes after the results.", "values": {"largest_r_pm_per_V": null, "largest_n3r_pm_per_V": null, "largest_n3r_over_the_permittivity_along_the_field_pm_per_V": null}, "structure": {"cell": {"a": 5.883, "c": 11.767}, "sites": [["Hg", "2a", 0, 0, 0], ["Hg", "4d", 0, 0.5, 0.25], ["Cd", "2b", 0, 0, 0.5], ["S", "8i", 0.2484, 0.2484, 0.3758]], "relaxed_in": "r²SCAN+rVV10", "starting_structure": "a calculated one from the Alexandria database"}, "ground_state": {"method": "r²SCAN+rVV10", "program": "dft", "energy_above_hull_meV_per_atom": 35, "magnetic_order": "none"}, "notes_on_the_results": {"notes": ["This run failed a check, so its figures are only in these notes, as calculated, and aren't given as values. In r²SCAN+rVV10 the gap is only 0.19 eV, which is too small for us to rely on a response of third order. In r²SCAN+rVV10 the least direct gap is only 0.19 eV, which is too small for us to rely on a response of third order. In r²SCAN+rVV10 the least direct gap is only 0.19 eV, which is too small for us to rely on the response to a field.", "The electrons' response keeps r²SCAN's own gap, which is about 0.2 eV on its k-mesh, though a mesh can miss the band edges. The cell is clamped, as above its acoustic resonances, so the part that a piezoelectric strain adds is left out.", "r in pm/V, with its electrons' and its ions' parts in brackets, and x, y and z along a, b and c: r₆₃ = +16.0 (+7.70, +8.31), r₄₁ = +15.7 (+7.73, +8.02), and symmetry gives the rest.", "The largest coefficient for any polarisation of the light and direction of the field is 18.3 pm/V, for light polarised at θ = 55° from z and φ = 45° from x, and a field at θ = 54° from z and φ = 45° from x. The clamped permittivity along that field is 19.3.", "Of that coefficient, taken as positive, the electrons give +8.92 pm/V and the ions +9.37. The ions' largest parts come from the vibrations at 186 cm⁻¹ (+3.52 pm/V, with its kinetic energy 82% on S), 186 cm⁻¹ (+1.87 pm/V, with 81% on S and 11% on Cd) and 36 cm⁻¹ (+1.17 pm/V, with 57% on Hg and 35% on Cd).", "The electrons' refractive index n at low frequency is 3.095 for light polarised across c and 3.089 along it. A field E changes the refractive index n by −n³rE/2.", "The product n³r reaches 541 pm/V, for about the same light and field as r.", "The ratio of n³r to the clamped permittivity along the field reaches 28.0 pm/V, for about the same light and field as r.", "The remaining notes are on the crystal's structure and ground state.", "In r²SCAN+rVV10, a gap as narrow as this crystal's is often half the real one, or less."]}, "run_times": {"this_property": ["r²SCAN DFPT Raman tensors and χ⁽²⁾ with their ground state (8 atoms, 4×4×4 k-mesh, 8×8×8 k-mesh for the density and further k-points of its own for the field's response): 5.4 min on 16 vCPUs (AMD EPYC).", "r²SCAN+rVV10 finite-difference Γ-point phonons with their ground state (8 atoms, 200 k-points): 74 s on 16 vCPUs (AMD EPYC).", "r²SCAN DFPT permittivity and Born charges with their ground state (8 atoms, 200 k-points, 10×10×10 k-mesh for the density and further k-points of its own for the field's response): 41 s on 16 vCPUs (AMD EPYC).", "Together these used 2.0 vCPU-hours."]}}